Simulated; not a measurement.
{"formula": "Pb(BF4)Br", "space_group": "C2/m", "property": "refractive index and optical absorption", "method": {"name": "r²SCAN+rVV10 by independent particles, moved to HSE06's gap, without excitons, local fields, phonons or spin–orbit coupling", "program": "dft", "known_error": "In our tests on 54 crystals with direct gaps over 1.2 eV, it missed the refractive index measured below the gap by 3% on average, while Abbe numbers were about a quarter too high, and absorption near the edge was often only half the measured."}, "notes": ["Local fields, which are strong in a molecule or a molecular ion, would lower the index most along its bonds, and can halve the birefringence. If p, d or f levels of Pb form a band edge, spin–orbit coupling mixes them, which can brighten a weak or forbidden transition, though not one that parity forbids, and can shrink the spread between polarisations.", "The onsets share the error of HSE06's gap. In our tests on ten halides of Tl or Pb, HSE06 without spin–orbit coupling missed the measured gap by 0.3 eV on average, either way.", "In our tests on five halides of Tl or Pb, HSE06's gap with the coupling was 0.4 to 1.0 eV narrower than the measured one.", "Coordinates of k are in the reciprocal axes of the conventional cell.", "The remaining notes are on the crystal's structure and ground state.", "Without spin–orbit coupling, the gap in r²SCAN+rVV10 of a halide of Tl or Pb is typically about 10% too narrow.", "With spin–orbit coupling a gap in r²SCAN+rVV10 is usually too narrow, so it needn't be nearer the real one than the gap without."], "caution": "Some of these results are doubtful; see the notes after them.", "structure": {"cell": {"a": 10.496, "b": 7.217, "c": 7.077, "beta": 107.99}, "sites": [["Pb", "4i", 0.2116, 0, 0.1582], ["B", "4i", 0.3683, 0, 0.7558], ["Br", "4i", 0.0348, 0, 0.758], ["F", "4i", 0.2858, 0, 0.5598], ["F", "4i", 0.5008, 0, 0.767], ["F", "8j", 0.1624, 0.3429, 0.1432]], "relaxed_in": "r²SCAN+rVV10", "starting_structure": "a calculated one from the Alexandria database"}, "values": {"refractive_index_at_long_wavelengths": 1.72, "electronic_permittivity": 2.96, "refractive_index_at_589_nm": 1.76, "refractive_index_at_589_nm_by_polarisation": {"along b": 1.61, "at 24° from c": 1.8, "at 42° from a": 1.85}, "birefringence_at_long_wavelengths": 0.208, "birefringence_at_589_nm": 0.235, "abbe_number": 29, "onset_of_direct_absorption_at_1_per_μm_eV": 5.21, "onset_above_band_gap_eV": 0.5, "onset_of_direct_absorption_at_10_per_μm_eV": 5.5, "direct_absorption_at_589_nm_per_μm": 0, "efficiency_of_an_ideal_solar_cell_0.5_μm_thick_by_direct_absorption_percent": 0.0}, "ground_state": {"method": "r²SCAN+rVV10", "program": "dft", "energy_above_hull_meV_per_atom": 50, "magnetic_order": "none"}, "notes_on_the_results": {"notes": ["Every transition is moved up by 0.66 eV, which makes the least direct gap 4.97 eV, as in HSE06. The band gap in HSE06 is 4.71 eV, and without phonons nothing is absorbed between the two.", "The transition across r²SCAN+rVV10's least direct gap, at a point near k = (0, 0.32, 0), is weak: its Kane energy 2|p|²/m is 0.03 eV, as a mean over polarisations. The first transition at that point whose mean Kane energy is 1 eV or more lies 0.80 eV higher.", "Some polarisation reaches 1 per μm at 5.17 eV, and at 5.30 eV all of them do, a spread of 0.13 eV. The first polarisation lies along b and the last perpendicular to the bc plane, 90° apart.", "Up to 12 eV, the mean ε₂, smoothed by 0.1 eV, has peaks of 8.0 at 7.2 eV and 2.8 at 11.0 eV.", "Spin–orbit coupling, which is left out, narrows the least direct gap by 0.65 eV, and may move the onsets by as much.", "The remaining notes are on the crystal's structure and ground state.", "The crystal's strongest bonds, judged by their lengths, formed layers before its relaxation, and now form a three-dimensional network."]}, "run_times": {"this_property": ["HSE06 single point with band energies (14 atoms, 3×3×3 k-mesh, bands at 9 k-points): 11 s on 16 vCPUs (AMD EPYC).", "r²SCAN+rVV10 single point with independent-particle optics (14 atoms, 75 k-points, 103 bands, k·p interpolation between the k-points): 76 s on 4 vCPUs (Intel Xeon).", "r²SCAN+rVV10 single point with independent-particle optics (14 atoms, 75 k-points, 1 k-point for the optics, 28 empty bands): 45 s on 4 vCPUs (Intel Xeon).", "Together these used 11 vCPU-minutes."]}}